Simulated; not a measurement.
{"what": "Modifying a surface, as before an etch: OH replaced by Br, on GaN(10-10), with one OH on each top Ga and one H on each top N", "coverage": "1 exchange in the cell, which is 1.0 per nm², or 1/6 for each (1×1) cell of the unreconstructed face", "series": "The coverage changes, through 1, 2, 4 and 6 in the cell.", "method": "Plane-wave PAW DFT in our DFT code, with a smooth cutoff centred on 570 eV, a Γ-centred 2×2 mesh, a dipole correction, and Gaussian smearing of 0.02 eV, extrapolated to zero. Slabs and gases were relaxed in r²SCAN+rVV10. RPBE, rev-vdW-DF2 and HSE06 are single points on the r²SCAN+rVV10 structures and lattice, and of those only rev-vdW-DF2 has dispersion. The cell keeps the untreated lattice, so a modified layer can be strained. Energies have no zero-point, thermal or spin–orbit terms, and none is a barrier. Each slab's energy had a search for lower electronic states, spin-polarised ones included (a lighter one in HSE06). Each gas is the lowest of a few shapes, in each functional's own lowest spin, which needn't be the measured ground state.", "starting_surface": "Ga₄₈H₂₄N₄₈O₁₂, over 98.6 Å². The slab was cut from the bulk crystal, with 4 bilayers and the same ending on its back. That and the lowest 2 bilayers are held. The best arrangements from annealing with the learned potential PET-MAD-S were at most 0.01 eV lower in DFT.", "search": "Basin hopping with short anneals, on the learned potentials PET-MAD-XS and PET-MAD-S (1.6), which have no spin, tried 5,137 structures, with the added atoms on the surface, in its bonds and beneath it. The lowest structures with other added elements were also tried here, first on a learned potential. The surface's own atoms could move, but none was added or lost beyond the exchange, which fixes only the net composition. A structure didn't count if a molecule had come off (but for a hydride that hydrogen bonds hold), if two like added atoms had bonded, if one lay among the held atoms, or if it stood over 6 Å above the starting top. DFT calculated 8 of them and relaxed 6, with PET-MAD-S choosing the optimiser's steps. The lowest in this cell needn't be the real surface's form, nor one that it can reach.", "known_errors": "This surface's values haven't been checked against measurements. On elemental metals, r²SCAN+rVV10 overbound 14 measured adatoms by a mean 12% of their bonds (0.41 eV), and RPBE erred by 5%. Against nine measured enthalpies of reactions among main-group gases, the bare electronic energies were off by a mean 2% (0.16 eV) in r²SCAN+rVV10, 8% in RPBE, 5% in rev-vdW-DF2 and 2% in HSE06. Against four of tungsten's fluorides, which also lack spin–orbit coupling, r²SCAN+rVV10 overbound by a mean 7% (0.9 eV). Removal energies haven't been checked against measurements, and aren't etch rates. They can jump by several eV between coverages, with how well the hole heals. Of about 1,600 whose remaining atoms another calculation also reached, a fifth were over 10% lower with the rest in its lowest known form. RPBE's removal energies can be far below the others'. In one test each on Si, TiN and HfO₂, relaxing the slabs in RPBE at its own volume raised them by 1, 5 and 19% (up to 0.65 eV), which closed under a fifth of that difference. A second search, twice as hard and from another seed, ended over 0.05 eV a cell above or below the first in 3 of 78 plain overlayers, and in 33 of 76 rebuilt layers. Those 33 differed by a median 3% of the mean reaction energy (0.04 eV), and four by over 10%. On the same structures and one k-point, VASP differed from our DFT code by a mean 0.7% in both 173 reaction energies (0.01 eV) and 100 removal energies (0.03 eV).", "lowest_structure_in_r²SCAN+rVV10": "The added atoms lie on the surface, and break none of its back bonds.", "reaction_energies_eV (negative is downhill)": [{"reaction": "OH(surface) + HBr(g) → Br(surface) + H₂O(g)", "mean_from_the_starting_surface": {"r²SCAN+rVV10": -0.69, "RPBE": -0.53, "rev-vdW-DF2": -0.65, "HSE06": -0.64}, "methods_on_its_sign": "they agree"}, {"reaction": "OH(surface) + 1/2 Br₂(g) → Br(surface) + 1/2 O₂(g) + 1/2 H₂(g)", "mean_from_the_starting_surface": {"r²SCAN+rVV10": 1.27, "RPBE": 1.35, "rev-vdW-DF2": 1.33, "HSE06": 1.43}, "methods_on_its_sign": "they agree"}], "the_modified_layer": {"about": "All in r²SCAN+rVV10, as means over each group. For the surface's own atoms, two numbers are the values before and after the modification. Bonds are judged by distance. A back bond joins two of the starting surface's atoms, other than H and terminal groups, and counts as broken once it's 25% longer or another atom has gone into it. ICOHP (more negative for a stronger covalent bond, and not a bond energy) and the bond order ICOBI come from our DFT code's own, still provisional projection, and compare only between bonds of the same elements. Bader's charges are left out where their basins are in doubt. Löwdin's depend on the projection, and show only trends.", "added_atoms": [{"atoms": "1 Br, bonded to 1 Ga", "height_over_those_Å": 2.26, "Bader_charge_e": -0.57, "Löwdin_charge_e": -0.23, "Br–Ga": {"length_Å": 2.344, "ICOHP_eV": -6.1, "ICOBI": 0.84}}], "lowest_and_highest_added_atom_over_the_starting_top_Å": [0.1, 0.1], "mean_distance_to_the_nearest_like_added_atom_Å": {"Br": 10.35}, "the_surface's_atoms": [{"atoms": "1 Ga, bonded to 1 Br of the added atoms", "rise_Å": 0.0, "Bader_charge_e": [1.75, 1.62], "change_of_Löwdin_charge_e": -0.19, "back_bonds_an_atom": {"before": 3.0, "kept": 3.0}, "kept_back_bonds": {"to": "N", "length_Å": [1.946, 1.938], "ICOHP_eV": [-5.52, -5.59], "ICOBI": [0.641, 0.667]}}], "broken_back_bonds_in_the_cell": 0}, "levels_eV": {"about": "The edges are the highest filled and lowest empty levels on the mesh, from the vacuum over the top face. The whole slab's are often states of its untreated back, so the upper half's take only levels with a third or more of their weight above about the starting slab's middle, and can jump by 1 eV or more as a level crosses that share. They are a thin slab's, which may be surface states, and aren't the bulk's ionisation energy or electron affinity.", "edges": {"r²SCAN+rVV10": {"before": {"whole_slab": [-6.52, -3.6], "upper_half": [-6.52, -3.6]}, "after": {"whole_slab": [-6.79, -3.86], "upper_half": [-6.79, -3.86]}}, "HSE06": {"before": {"whole_slab": [-7.1, -3.27], "upper_half": [-7.1, -3.27]}, "after": {"whole_slab": [-7.37, -3.54], "upper_half": [-7.37, -3.54]}}}, "rise_of_the_vacuum_level_over_the_held_atoms'_potential": {"r²SCAN+rVV10": 0.27, "RPBE": 0.27, "rev-vdW-DF2": 0.26, "HSE06": 0.27}}, "other_structures": {"others_that_r²SCAN+rVV10_relaxed_to_within_0.01_to_0.2_eV_a_cell": 2}, "structure": {"about": "Relaxed in r²SCAN+rVV10, in Cartesian Å, and without its 90 deepest atoms.", "cell": [[10.845, 0.0, 0.0], [-4.937, 9.095, 0.0], [0.0, 0.0, 33.0]], "added": ["Br 5.93 5.46 15.62"], "others": ["H 3.60 4.20 15.62", "H 9.16 1.23 15.50", "H 1.09 2.72 15.49", "H 1.50 8.85 15.47", "H -1.05 7.40 15.38", "O -1.81 6.92 15.02", "O 8.44 0.79 15.02", "O 0.37 2.28 15.02", "O 0.77 8.39 15.02", "O 3.01 3.74 15.02", "H 7.15 3.49 14.26", "H 4.30 2.02 14.24", "H 1.51 0.52 14.24", "H -0.94 5.09 14.24", "H 1.84 6.59 14.23", "H 4.63 8.11 14.23", "Ga -2.26 7.55 13.39", "Ga 2.95 4.51 13.37", "Ga 0.18 3.00 13.36", "Ga 5.74 6.06 13.36", "Ga 0.51 9.06 13.35", "Ga 8.24 1.47 13.35", "N 1.72 0.16 13.30", "N 4.51 1.68 13.30", "N -0.74 4.72 13.30", "N 7.31 3.19 13.29", "N 2.04 6.23 13.29", "N 4.83 7.76 13.28", "N -3.40 6.26 12.46", "N 4.65 4.74 12.44", "Ga -2.47 4.56 12.43", "Ga 5.58 3.04 12.43", "Ga 2.78 1.53 12.42", "Ga 0.00 0.02 12.42", "Ga 0.32 6.08 12.42", "Ga 3.10 7.59 12.41", "N -0.92 1.71 12.41", "N 1.86 3.22 12.41", "N 7.13 0.20 12.41", "N -0.60 7.78 12.40"]}, "run_times": ["r²SCAN+rVV10 relaxation of the starting surface in our DFT code, with other functionals' single points (132 atoms): 1,837 s on 16 vCPUs (Intel Xeon).", "r²SCAN+rVV10 relaxations of a gas in our DFT code, with other functionals' single points, 5 runs (2 to 3 atoms): 29 to 800 s each on 8 vCPUs (AMD EPYC).", "relaxations with the treatment undone, on the learned potential PET-MAD-S (1.6): 375 s on 16 vCPUs (AMD EPYC 9755).", "HSE06 single points in our DFT code, from r²SCAN+rVV10's states, 2 runs (131 to 132 atoms): 40 to 43 s each on one H100.", "basin hopping on the learned potentials PET-MAD-XS and PET-MAD-S (1.6), 2 runs (131 atoms): 1,279 to 1,833 s each on 16 vCPUs (AMD EPYC, Intel Xeon).", "r²SCAN+rVV10 relaxations of a coverage's candidates in our DFT code, with other functionals' single points (131 atoms): 1,088 s on 16 vCPUs (AMD EPYC).", "relaxations with a learned potential, and not DFT (131 atoms): 1 s on one shared H100.", "a look for atoms to remove, on the learned potential PET-MAD-S (1.6): 1 s on 16 vCPUs (AMD EPYC 9755)."]}